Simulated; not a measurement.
{"formula": "Y8CAs3Te4", "space_group": "R-3m", "property": "orbital make-up of the electronic states", "method": {"name": "r²SCAN+rVV10, with Löwdin's projections of the states", "program": "our DFT code", "known_error": "In our tests on 61 crystals, our DFT code and VASP agreed within 0.05 eV on a centre and 1 point on a share nine times in ten, but another choice of orbitals often changes a share by 10 to 60% of itself, and typically moves a centre by 0.1 eV, or by 0.3 for an early metal's d and 0.7 for a metal's p."}, "notes": ["Our DFT code projects the states on free atoms' orbitals, made orthogonal by Löwdin's method, and our own script averages over energy, so counts and shares are approximate.", "A shell's centre is the mean energy of the middle 80% of its filled states, over all its element's atoms, and its marks are the means around their 10% and 90% points. Its count includes its share of the bonds, so a formally empty shell has one too.", "Energies are from the Fermi level, and states are counted down to −17 eV. A shell may have gaps between its marks, so its centre is a mean and needn't be a level. Weight in a distant band can pull a mark far out, and the centre too.", "Densities of states are of both spins, and are converged to about 5%, except beside narrow peaks and in dips. Those at the Fermi level are averaged over about 0.1 eV, so beside a steep edge they take in its tail.", "The rest of the states lies in shells that aren't named, such as most elements' outer s, or in no orbital, as between the atoms. Most metals' empty p shells aren't projected on, so their neighbours' counts and shares take in part of that weight.", "The d shell of Y is wide enough to take in part of the neighbours' states, so its weight in the filled states and at the Fermi level can be too high.", "These states are calculated without spin–orbit coupling, which would split Te 5p."], "structure": {"cell": {"a": 8.216, "c": 21.005}, "sites": [["Y", "6c", 0, 0, 0.2603], ["Y", "18h", 0.1539, 0.8461, 0.0685], ["C", "3a", 0, 0, 0], ["As", "9e", 0.5, 0, 0], ["Te", "3b", 0, 0, 0.5], ["Te", "9d", 0.5, 0, 0.5]], "relaxed_in": "r²SCAN+rVV10", "starting_structure": "a calculated one from the Alexandria database"}, "values": {"filled_shells": {"Y 4d": {"electrons_per_atom": 2.0, "centre_eV": null, "lower_mark_eV": null, "upper_mark_eV": -0.6}, "C 2p": {"electrons_per_atom": 3.4, "centre_eV": -2.28, "lower_mark_eV": -3.1, "upper_mark_eV": -1.9}, "As 4s": {"electrons_per_atom": 1.5, "centre_eV": -11.3, "lower_mark_eV": -11.6, "upper_mark_eV": -10.9}, "As 4p": {"electrons_per_atom": 3.9, "centre_eV": -3.21, "lower_mark_eV": null, "upper_mark_eV": -2.3}, "Te 5s": {"electrons_per_atom": 1.6, "centre_eV": -12.26, "lower_mark_eV": -12.8, "upper_mark_eV": -11.2}, "Te 5p": {"electrons_per_atom": 4.6, "centre_eV": -3.87, "lower_mark_eV": null, "upper_mark_eV": -2.3}}, "states_at_the_fermi_level_per_eV_per_atom": 0.36, "mean_states_per_eV_per_atom_in_ranges_from_the_fermi_level": {"−1.5 to 0 eV": 0.14, "−0.3 to 0 eV": 0.3, "0 to 0.3 eV": 0.37, "0 to 1.5 eV": 0.45}, "shares_at_the_fermi_level_percent": {"Y 4d": 83, "Te 5p": 6, "As 4p": 4, "C 2p": 1, "the rest": 5}, "states_at_the_fermi_level_per_eV_per_atom_of_its_element": {"Y 4d": 0.61, "C 2p": 0.075, "As 4s": 0.004, "As 4p": 0.08, "Te 5s": 0.005, "Te 5p": 0.09}}, "ground_state": {"method": "r²SCAN+rVV10", "program": "our DFT code", "energy_above_hull_meV_per_atom": 22, "magnetic_order": "none"}, "notes_on_the_results": {"notes": ["Part of Y 4d lies far down, among the s bands, which pull its lower mark down to −9.3 eV, and can pull its centre too, which comes out at −3.39 eV, so neither is given as a value.", "Part of As 4p lies far down, among the s bands, which pull its lower mark down to −4.6 eV, so that isn't given as a value.", "Part of Te 5p lies far down, among the s bands, which pull its lower mark down to −5.2 eV, so that isn't given as a value.", "Within 1.5 eV of the Fermi level the density of states, per eV and atom and averaged over about 0.1 eV, is highest (0.74) at the upper end of that range. Within 1.5 eV of the Fermi level it is lowest (0.022) at −1.15 eV."]}, "run_times": {"this_property": ["Our DFT code, r²SCAN+rVV10 single point with density of states (16 atoms, 6×6×6 k-mesh, 10×10×10 k-mesh for the density of states): 67 s on 16 vCPUs (Intel Xeon)."]}}